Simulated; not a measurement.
{"material": "amorphous SiO₂/largely crystalline HfO₂ with an oxide layer of 50% Ge and 50% Mo", "family": "dipole layers between amorphous silica and largely crystalline hafnia", "design": {"dopant": "Mo", "codopant": "Ge", "share": 50}, "added_cations_1e14_per_cm2": {"Ge": 3.63, "Mo": 3.63}, "method": "Learned potentials made this structure. NEP89 quenched the two films, and PET-MAD relaxed them, and then, with every mass set to 25 u, melted the middle of the stack at 5000 K, held it at 3200 K for 4.5 ps, cooled it to 1400 K in 9 ps and then to 100 K, and relaxed it. r²SCAN at 500 eV (PAW, Γ point, dipole correction) then relaxed it for up to 12 steps, towards 0.12 eV/Å. Atoms tagged 0 stayed where the potentials put them, and those tagged 2 moved as one body. The undoped stacks' and crystalline oxides' values were calculated beforehand in the DFT code, with the same PAW files. A threshold shift is the vacuum step of a blank, which is the same stack with a layer of HfO₂, less this stack's.", "check_against_measurements": "This method missed its check: for six elements, differences between mean shifts were 0.32 V off, where 0.25 was allowed and predicting no change gives 0.44. That supports a large change's direction, and not its size. The other quantities are unchecked. No measured shift was compared for Ge. No measured shift was compared for Mo.", "limits": "There is no silicon channel, gate metal or fixed charge, and the layer was put at the interface by hand. The potentials have no explicit long-range electrostatics. PET-MAD's energies favour large dipoles more than r²SCAN's do, so it probably exaggerates differences between layers. The slab's free faces can set its gap. The melt's height is fixed by an assumed volume for each oxide, which the added thickness mostly repeats.", "note": "This is one small glass. Its step scatters from glass to glass by 0.6 to 1.2 V, depending on the layer, so only the mean of many is a prediction. A state's shares are as the DFT code divides it among the atoms, and another division would give other shares.", "zero_of_the_shifts": "The blank only adds HfO₂ to HfO₂, which should shift nothing, yet its vacuum step lies 0.26 ± 0.05 V from that of the stack with no layer, for an unknown cause. So the zero of these shifts is unsure by about that much, and those from the blank were mostly more negative than the measured ones.", "threshold_shift_of_all_cells_V": {"mean": -0.362, "standard_error": 0.067, "cells": 127, "mean_from_the_stack_with_no_layer": -0.097}, "r2SCAN": {"vacuum_step_hafnia_less_silica_eV": -1.153, "slab_gap_eV": 1.82, "highest_filled_state_shares": {"O": 0.94, "Si": 0.0, "Hf": 0.06, "Mo": 0.0, "Ge": 0.0}, "lowest_empty_state_shares": {"O": 0.38, "Si": 0.01, "Hf": 0.02, "Mo": 0.59, "Ge": 0.0}, "threshold_shift_V": -0.113, "largest_force_left_eV_per_angstrom": 0.051, "dopants": {"Ge": {"effective_coordination_number": 4.23, "oxygen_bond_angstrom": 1.771, "share_of_its_oxygens_on_Si": 0.17, "share_of_its_oxygens_on_Hf": 0.83}, "Mo": {"effective_coordination_number": 3.93, "oxygen_bond_angstrom": 1.789, "share_of_its_oxygens_on_Si": 0.29, "share_of_its_oxygens_on_Hf": 0.47}}, "Si_O_Si_bridges": 43, "oxygens_on_one_Si": 10, "O_O_bonds": 0}, "structure_from_the_learned_potentials": {"cell_angstrom": [10.5, 10.5, 30.0], "elements": "O O Si O O O O O O Si Si O Si Si Si O O O Si O O O Si O O O Si Si O O Si O O O Si O Si O O Si O O O O O Si O Si O Si Si O O Si Si Si O O O O O Si O O O O Si Si O O O O Hf O O Hf Hf O O Hf O O O Hf O O O O O O O O O Hf O O O Hf Hf O O Hf O Hf O O Hf O Hf O Hf O O O Hf O Hf Hf O O O O O Hf Hf O Hf Hf Hf Hf O O O O O O Hf O O O O Hf O O O O Mo O O O Mo Ge O O O O O O O O O Ge O Ge O O O O Ge Mo O Mo", "tags": "0111101110000010111110111110000101101110001000100110001101101110110101012112212111112221121122221122211112222121211112222211211211111122112222221111111111111111111111111111", "positions_angstrom": [[4.499, 5.243, 8.131], [1.626, 2.255, 9.966], [7.807, 5.858, 10.116], [5.522, 7.656, 14.539], [2.207, 8.448, 11.821], [5.368, 9.921, 7.96], [4.697, 6.492, 16.722], [8.059, 2.295, 11.074], [8.098, 10.119, 10.629], [0.792, 3.009, 8.781], [7.914, 2.068, 6.507], [8.447, 5.785, 8.64], [2.76, 0.124, 5.766], [0.438, 2.083, 5.996], [7.666, 8.91, 15.926], [2.792, 8.955, 5.353], [2.274, 4.969, 12.764], [10.144, 8.739, 11.407], [1.399, 5.199, 14.106], [8.037, 7.415, 10.486], [8.662, 9.864, 16.793], [0.823, 3.657, 5.612], [3.538, 8.328, 10.892], [6.053, 1.049, 9.991], [7.753, 8.591, 12.708], [8.634, 4.833, 11.098], [1.333, 1.928, 11.567], [3.788, 9.513, 8.154], [1.086, 4.467, 8.062], [6.609, 2.054, 5.502], [2.963, 7.455, 6.184], [3.873, 6.885, 10.22], [4.731, 3.863, 5.876], [4.74, 3.916, 13.218], [4.625, 5.504, 9.753], [4.02, 1.155, 5.348], [3.448, 3.944, 12.219], [6.25, 6.166, 12.492], [7.208, 2.145, 14.922], [8.201, 5.135, 7.183], [9.337, 1.757, 5.753], [6.716, 5.608, 6.614], [10.495, 2.848, 11.903], [8.079, 3.522, 7.211], [2.84, 0.066, 7.386], [6.01, 0.874, 8.376], [6.229, 5.519, 9.996], [5.057, 2.26, 6.034], [9.622, 5.495, 6.413], [9.264, 3.336, 10.92], [7.246, 0.92, 11.099], [3.342, 8.028, 7.661], [1.396, 0.926, 5.306], [5.08, 5.308, 6.601], [0.872, 9.23, 12.343], [10.217, 7.478, 14.777], [7.493, 1.018, 7.697], [1.098, 0.362, 12.076], [3.926, 4.37, 10.711], [1.676, 6.366, 6.201], [8.636, 7.864, 15.063], [7.468, 0.729, 14.161], [9.824, 3.238, 9.419], [4.261, 6.503, 5.803], [3.476, 9.478, 9.753], [0.065, 6.126, 13.901], [0.707, 5.04, 6.55], [8.546, 8.709, 11.282], [0.707, 1.94, 7.578], [2.688, 2.494, 12.257], [5.08, 1.998, 7.647], [6.825, 0.735, 12.66], [9.073, 4.895, 23.155], [3.585, 9.164, 18.904], [6.679, 8.073, 16.906], [3.821, 2.309, 24.26], [7.321, 2.31, 24.262], [2.403, 6.03, 15.104], [5.57, 6.258, 24.635], [5.54, 8.542, 18.663], [2.15, 7.914, 20.841], [5.124, 10.337, 20.966], [9.036, 10.478, 20.992], [7.756, 2.867, 16.996], [0.317, 9.032, 22.879], [9.074, 3.453, 24.684], [3.821, 9.031, 22.876], [4.773, 7.803, 20.627], [7.244, 4.282, 18.432], [3.825, 6.31, 22.677], [0.435, 5.823, 18.975], [1.866, 1.758, 16.56], [7.316, 9.03, 22.877], [9.066, 10.144, 23.162], [7.319, 6.311, 22.677], [9.067, 1.01, 24.635], [2.018, 5.258, 21.047], [0.534, 6.884, 20.722], [5.569, 10.148, 23.165], [7.326, 3.781, 22.869], [2.07, 3.451, 24.678], [0.161, 1.251, 20.473], [5.995, 2.177, 20.583], [7.554, 3.49, 20.287], [9.294, 7.719, 20.771], [0.322, 6.312, 22.675], [5.574, 4.898, 23.153], [5.57, 1.013, 24.641], [0.318, 7.554, 24.265], [7.878, 1.832, 18.771], [3.82, 7.556, 24.265], [2.449, 7.969, 17.015], [9.065, 8.699, 24.689], [7.092, 8.793, 19.879], [6.713, 5.9, 17.252], [8.425, 6.628, 18.151], [7.569, 6.833, 20.581], [0.32, 2.308, 24.259], [2.069, 6.256, 24.631], [3.824, 3.78, 22.867], [2.07, 1.009, 24.632], [0.317, 1.061, 22.676], [0.145, 7.011, 16.326], [7.185, 0.401, 20.185], [7.316, 7.555, 24.266], [4.016, 4.022, 15.877], [1.924, 4.105, 19.373], [2.069, 10.143, 23.16], [2.197, 10.204, 17.565], [4.152, 5.858, 20.48], [5.881, 5.052, 21.086], [0.49, 2.901, 18.487], [6.104, 10.493, 18.361], [3.58, 1.293, 18.704], [3.827, 1.061, 22.678], [2.069, 8.698, 24.688], [3.888, 1.812, 20.643], [2.413, 10.477, 21.079], [7.317, 1.061, 22.678], [0.322, 3.781, 22.865], [5.566, 8.702, 24.694], [2.073, 4.895, 23.153], [9.07, 6.258, 24.633], [5.572, 3.455, 24.68], [9.51, 4.383, 16.834], [6.836, 9.943, 14.968], [0.777, 3.094, 16.652], [9.674, 1.953, 16.356], [5.915, 6.482, 19.017], [4.808, 8.632, 11.885], [6.076, 7.775, 12.951], [9.836, 0.25, 15.824], [8.704, 5.157, 20.92], [1.849, 4.556, 17.23], [9.228, 2.602, 20.773], [0.454, 8.657, 13.852], [1.864, 2.476, 20.661], [3.997, 10.349, 16.568], [0.802, 0.192, 18.884], [6.737, 4.444, 15.882], [3.105, 5.97, 18.718], [3.504, 9.104, 20.707], [4.529, 1.688, 14.668], [4.884, 0.963, 17.524], [0.844, 10.005, 16.058], [9.103, 0.436, 14.209], [5.735, 2.349, 16.966], [3.865, 3.794, 19.85], [9.898, 5.951, 17.549], [2.968, 6.332, 16.855], [0.976, 3.821, 14.885], [5.196, 3.208, 14.949]]}, "structure_after_r2SCAN": {"cell_angstrom": [10.5, 10.5, 30.0], "elements": "O O Si O O O O O O Si Si O Si Si Si O O O Si O O O Si O O O Si Si O O Si O O O Si O Si O O Si O O O O O Si O Si O Si Si O O Si Si Si O O O O O Si O O O O Si Si O O O O Hf O O Hf Hf O O Hf O O O Hf O O O O O O O O O Hf O O O Hf Hf O O Hf O Hf O O Hf O Hf O Hf O O O Hf O Hf Hf O O O O O Hf Hf O Hf Hf Hf Hf O O O O O O Hf O O O O Hf O O O O Mo O O O Mo Ge O O O O O O O O O Ge O Ge O O O O Ge Mo O Mo", "tags": "0111101110000010111110111110000101101110001000100110001101101110110101012112212111112221121122221122211112222121211112222211211211111122112222221111111111111111111111111111", "positions_angstrom": [[4.499, 5.243, 8.131], [1.67, 2.352, 9.968], [7.834, 6.009, 10.108], [5.856, 7.897, 14.518], [2.301, 8.606, 11.853], [5.368, 9.921, 7.96], [4.71, 6.799, 16.468], [8.011, 2.509, 10.966], [8.209, 10.323, 10.551], [0.792, 3.009, 8.781], [7.914, 2.068, 6.507], [8.447, 5.785, 8.64], [2.76, 0.124, 5.766], [0.438, 2.083, 5.996], [7.802, 9.419, 15.841], [2.792, 8.955, 5.353], [2.234, 5.326, 12.574], [10.275, 8.928, 11.307], [1.447, 5.668, 13.946], [8.135, 7.588, 10.401], [8.85, 10.356, 16.662], [0.823, 3.657, 5.612], [3.607, 8.411, 10.905], [6.051, 1.088, 9.978], [7.919, 8.822, 12.619], [8.692, 4.999, 11.077], [1.365, 2.133, 11.571], [3.788, 9.513, 8.154], [1.086, 4.467, 8.062], [6.609, 2.054, 5.502], [2.963, 7.455, 6.184], [3.861, 6.976, 10.195], [4.731, 3.863, 5.876], [4.724, 4.407, 13.06], [4.637, 5.616, 9.718], [4.02, 1.155, 5.348], [3.401, 4.24, 12.136], [6.622, 6.312, 12.531], [7.401, 2.653, 14.734], [8.201, 5.135, 7.183], [9.337, 1.757, 5.753], [6.716, 5.608, 6.614], [10.487, 2.997, 11.874], [8.079, 3.522, 7.211], [2.84, 0.066, 7.386], [6.01, 0.874, 8.376], [6.234, 5.73, 10.015], [5.057, 2.26, 6.034], [9.622, 5.495, 6.413], [9.272, 3.487, 10.88], [7.292, 1.087, 11.026], [3.342, 8.028, 7.661], [1.396, 0.926, 5.306], [5.08, 5.308, 6.601], [0.973, 9.457, 12.273], [10.282, 7.888, 14.7], [7.493, 1.018, 7.697], [1.202, 0.566, 12.032], [3.895, 4.472, 10.603], [1.676, 6.366, 6.201], [8.711, 8.261, 15.054], [7.567, 1.187, 14.048], [9.828, 3.275, 9.392], [4.261, 6.503, 5.803], [3.507, 9.54, 9.752], [0.068, 6.543, 13.804], [0.707, 5.04, 6.55], [8.677, 8.902, 11.169], [0.707, 1.94, 7.578], [2.658, 2.794, 12.293], [5.08, 1.998, 7.647], [6.892, 0.974, 12.584], [9.249, 5.772, 22.933], [3.69, 9.894, 18.695], [6.735, 8.661, 16.793], [3.998, 3.185, 24.039], [7.498, 3.186, 24.041], [2.471, 6.545, 14.867], [5.747, 7.134, 24.414], [5.64, 9.254, 18.493], [2.269, 8.779, 20.686], [5.273, 11.126, 20.738], [9.21, 11.292, 20.76], [7.904, 3.499, 16.776], [0.494, 9.908, 22.657], [9.25, 4.329, 24.463], [3.997, 9.907, 22.654], [4.894, 8.588, 20.413], [7.336, 4.934, 18.218], [4.002, 7.186, 22.455], [0.509, 6.46, 18.853], [1.99, 2.365, 16.436], [7.492, 9.906, 22.656], [9.242, 11.02, 22.94], [7.496, 7.187, 22.455], [9.243, 1.886, 24.413], [2.197, 6.08, 20.836], [0.716, 7.688, 20.503], [5.745, 11.024, 22.943], [7.502, 4.657, 22.647], [2.247, 4.327, 24.457], [0.34, 2.037, 20.203], [6.167, 2.943, 20.345], [7.721, 4.257, 20.11], [9.465, 8.491, 20.518], [0.498, 7.188, 22.454], [5.75, 5.774, 22.932], [5.746, 1.889, 24.42], [0.494, 8.431, 24.043], [8.063, 2.493, 18.546], [3.996, 8.432, 24.043], [2.696, 8.67, 16.659], [9.242, 9.575, 24.468], [7.226, 9.515, 19.673], [6.735, 6.496, 17.036], [8.481, 7.25, 18.016], [7.758, 7.593, 20.313], [0.496, 3.184, 24.037], [2.245, 7.132, 24.41], [4.0, 4.656, 22.645], [2.246, 1.885, 24.41], [0.494, 1.937, 22.454], [0.317, 7.516, 16.236], [7.352, 1.136, 19.932], [7.492, 8.431, 24.044], [4.014, 4.284, 15.653], [2.049, 4.859, 19.196], [2.245, 11.019, 22.938], [2.328, 10.856, 17.33], [4.31, 6.629, 20.232], [6.062, 5.866, 20.866], [0.629, 3.54, 18.372], [6.242, 11.174, 18.142], [3.748, 2.045, 18.507], [4.003, 1.937, 22.456], [2.245, 9.575, 24.466], [4.061, 2.607, 20.417], [2.6, 11.328, 20.86], [7.493, 1.937, 22.457], [0.498, 4.657, 22.643], [5.743, 9.578, 24.472], [2.249, 5.771, 22.932], [9.246, 7.134, 24.412], [5.748, 4.331, 24.458], [9.604, 4.978, 16.701], [6.958, 10.43, 14.9], [0.88, 3.669, 16.53], [9.806, 2.509, 16.212], [5.909, 7.176, 18.764], [4.93, 8.64, 11.848], [6.301, 7.923, 12.894], [9.956, 0.802, 15.66], [8.857, 5.934, 20.732], [1.95, 5.189, 17.054], [9.426, 3.418, 20.509], [0.509, 9.047, 13.799], [2.042, 3.278, 20.487], [4.118, 11.058, 16.349], [0.971, 0.883, 18.664], [6.812, 5.033, 15.646], [3.107, 6.8, 18.516], [3.652, 9.918, 20.506], [4.87, 2.12, 14.384], [5.009, 1.639, 17.33], [0.997, 10.625, 15.828], [9.204, 0.888, 14.06], [5.912, 2.972, 16.748], [4.015, 4.603, 19.585], [9.956, 6.531, 17.455], [2.99, 6.968, 16.635], [1.05, 4.312, 14.76], [5.321, 3.704, 14.747]]}, "run_times": ["melt and quench of 2 cells with the learned potential PET-MAD, 64 runs (172 atoms): 2,213 to 8,244 s each on 4 vCPUs (AMD EPYC, Intel Xeon).", "r²SCAN relaxation, 128 runs (172 atoms): 115 to 1,035 s each on 16 vCPUs (AMD EPYC, Intel Xeon).", "HSE06 single point, 4 runs (172 atoms): 483 to 725 s each on 16 vCPUs (AMD EPYC, Intel Xeon)."]}